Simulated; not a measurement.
{"series": "Guests put into the same voids of amorphous Ru₄₆W₂₈N₂₆, in which only the guest changes", "guest": "Nb", "host": "amorphous Ru₄₆W₂₈N₂₆", "what": "One extra Nb atom, put in turn into each cell's roomiest void and the roomiest that lies 4.5 Å or more from that, and the lowest way that was found out of the place in which it comes to rest. That can be the site of a host atom, which it has pushed away. These are single hops, often uphill or with neighbours moving too, and not a path across the film.", "method": "Plane-wave PAW DFT in our DFT code, in neutral cells at the host's own lattice, with a Gaussian smearing of 0.1 eV and no vibrational terms. r²SCAN relaxed the atoms to about 0.025 eV/Å, and ran climbing-image elastic bands to 0.06, at the one k-point (¼, ¼, ¼) and without the program's default test that a top has only one unstable direction. Its energies are single points with a search for lower electronic states, on a shifted 2×2×2 mesh, with a smooth cutoff centred on 510 eV, and are extrapolated to no smearing. PBEsol and RPBE have the same structures, scaled to the host's volume in that functional, with no relaxation or search of their own, so a very low barrier can come out negative. They start from r²SCAN's state, or for a foreign guest from V to Ni afresh, with a moment on it.", "search": "The learned potential PET-MAD-S 1.6 let the guest fall, up to six times, to any lower state that it found within 2 Å or behind a barrier under 0.3 eV. It then pulled it in up to 16 directions until it rested in a well 2 Å or more away, and relaxed up to six of those paths. r²SCAN ran up to four of the lowest. From r²SCAN's start, another learned potential then made bands to up to 32 points around the guest, and r²SCAN ran up to three of the lowest. Where r²SCAN met a lower start, both searches proposed again from there, for up to six rounds in all. r²SCAN's lowest band from the last start that moves the guest 1.8 Å or more is given, with any that ends in a well preferred. In 3 of the voids a like guest's result pointed to a much lower path or site, so its path, or its whole structure with this guest in its place, was tried too, with more rounds from any lower start. ", "definitions": "The solution energy is the cell's with the guest, less the host's and that of an atom of the guest's element. Where the host relaxed to a lower state once the guest was taken out, that state is the reference (host_settled_by_eV). The barrier is the path's top over its start, and the top over the element is the sum of those two. Any settling of the glass along the path counts in its top and end. Where the guest's resting place includes the chief moves of a still lower state, which the same cell reached once a guest was taken out in another run, that one is the reference (host_settled_in_another_run_by_eV). An element's reference is its crystal, relaxed in each functional: body-centred cubic Nb. A rate is (kT/h) exp(−barrier/kT), with that prefactor assumed, for a guest that is already at the start. It ignores the hop back, and so is no rate of diffusion. Neighbours lie within 0.45 Å of the sum of the two covalent radii. Charges and volumes are Bader's, and are null where the program warned of unstable basins at or beside the guest, and for Be, whose charges proved erratic. Moments are Hirshfeld's, and in a host that is otherwise no magnet a small one on the cell alone may be an artefact. atoms_near lists those within 3.6 Å of the guest, by their x, y and z from it in Å. band is at the one k-point, and gives each image's distance of the guest from its start in Å, and its energy in eV. Of the other bands, an unfinished one was usually stopped as too high, so its top is no saddle, and one to no well ends under 0.05 eV below its top. band's_warnings are the program's own codes. estimated_change_at_a_relaxed_volume_eV comes from the pressures and the bulk modulus, and isn't included in any value.", "lab_check": "This missed its check. It rests on three loose measurements of Cu's activation energy, with a mark of 25% on average. The last probably includes the energy of solution, and our mean top over the element is 58% under it. We found no value that we could use for amorphous Ta–N, Ta–Si–N, Ti–Si–N, W–N or a carbide. In 32 scored cases in metallic glasses the same barrier was on average 53% off, and too low in all. So these single hops' barriers and rates shouldn't be taken for those of long-range diffusion. No solution energy was checked.", "known_errors": "Sites differ, so in nitrides and carbides a case's mean solution energy has a standard error of about 0.24 eV (34% of its typical size), and its mean barrier one of 0.23 eV (18%). In other hosts those are 0.16 eV (26%) and 0.18 eV (16%). A missed path leaves a barrier too high, and a missed site leaves a solution energy too high and usually its barrier too low. A settling of the glass that no run exposed counts as binding, and leaves a solution energy too low. The later rounds of the search lowered the first round's top by over 0.1 eV in 161 of 791 voids. In 5% of hops the motion across the top is chiefly the host's, so the barrier of the guest's own step may differ. In 15 cases, a search twice as hard from another seed moved 90 solution energies by a mean of 0.24 eV (31% of their mean size): 22 down and 14 up by over 0.1 eV, and at worst by 2.0. It moved 88 barriers by a mean of 0.29 eV (22% of their mean size): 22 down and 24 up by over 0.1 eV, and at worst by 2.5. It moved those 15 cases' mean barriers by a mean of 0.16 eV (12% of their mean size). Going from the one k-point to the mesh moved 1309 barriers of voids and vacancies by a mean of 0.05 eV (5% of their mean size), and a 3×3×3 mesh then moved 16 voids' barriers by a mean of 0.02 eV (1% of their mean size). VASP's r²SCAN, on the same structures, differed from 23 barriers by a mean of 0.005 eV (0.5% of their mean size). The test of a top's order left 13 voids' barriers unchanged, 12 of them in metallic glasses. Three more, in trial cells of nitrides, gave no comparison, as the repeat found a lower start. No larger cell was tried.", "the_host": {"cells": "3 periodic cells with no surface, chosen from four or five for a low energy and no strong Bragg peak, though so small a cell can be partly ordered or demixed. Learned potentials quenched them from the melt (NEP89, under 1 GPa, at about 9 and 30 K/ps; PET-MAD-S 1.6 at about 200 K/ps), with springs to keep hot anions from pairing. The learned PET-MAD-S 1.6 annealed each briefly and kept whichever of 400 or more local disturbances, swaps of unlike atoms among them, lowered it, and r²SCAN relaxed it to about zero stress. Such a glass can still settle further, and a deposited film can be more porous, less pure or crystalline.", "atoms_in_a_cell": {"N": 28, "Ru": 50, "W": 30}, "in_r²SCAN_without_spin": {"density_g_cm3": 13.04, "one_cell's_rough_bulk_modulus_GPa": 260, "states_at_the_Fermi_level_per_eV_and_atom": 0.58, "mean_Bader_charges_e": {"N": -1.32, "Ru": -0.07, "W": 1.34}}}, "over_the_voids": {"solution_energy_eV": {"count": 6, "mean": {"r²SCAN": -1.22, "PBEsol": -1.07, "RPBE": -0.91}, "r²SCAN's_range": [-2.27, -0.53], "r²SCAN's_standard_error": 0.26, "methods'_agreement_beyond_0.05_eV": {"on_each_member's_sign": {"agree": 6, "disagree": 0}, "on_each_pair's_order": {"agree": 12, "disagree": 2, "too_close_to_tell": 1}}}, "barrier_eV": {"count": 6, "mean": {"r²SCAN": 1.71, "PBEsol": 1.59, "RPBE": 1.59}, "r²SCAN's_range": [0.87, 2.65], "r²SCAN's_standard_error": 0.28, "methods'_agreement_beyond_0.05_eV": {"on_each_member's_sign": {"agree": 6, "disagree": 0}, "on_each_pair's_order": {"agree": 13, "disagree": 2}}}, "top_over_the_element_eV": {"count": 6, "mean": {"r²SCAN": 0.49, "PBEsol": 0.52, "RPBE": 0.68}, "r²SCAN's_range": [1.85], "r²SCAN's_standard_error": 0.41, "methods'_agreement_beyond_0.05_eV": {"on_each_member's_sign": {"agree": 4, "disagree": 2}, "on_each_pair's_order": {"agree": 13, "disagree": 1, "too_close_to_tell": 1}}}}, "voids": [{"cell": 1, "solution_energy_eV": {"r²SCAN": -2.27, "PBEsol": -1.76, "RPBE": -1.87}, "barrier_eV": {"r²SCAN": 2.05, "PBEsol": 1.92, "RPBE": 1.9}, "top_over_the_element_eV": {"r²SCAN": -0.22, "PBEsol": 0.16, "RPBE": 0.04}, "end_over_start_eV": {"r²SCAN": 1.56, "PBEsol": 1.35, "RPBE": 1.41}, "log10_of_the_hop's_rate_per_s": {"100 °C": {"r²SCAN": -14.8, "PBEsol": -13.0, "RPBE": -12.8, "spread": 2.0}, "400 °C": {"r²SCAN": -2.2, "PBEsol": -1.2, "RPBE": -1.1, "spread": 1.1}}, "in_r²SCAN": {"start's_distance_from_the_void_Å": 0.6, "at_the_start": {"neighbours": {"N": {"count": 4, "shortest_Å": 2.03, "mean_Å": 2.11}, "Ru": {"count": 4, "shortest_Å": 2.6, "mean_Å": 2.85}, "W": {"count": 5, "shortest_Å": 2.86, "mean_Å": 3.1}}, "charge_e": 1.86, "volume_Å³": 11.3, "moment_μB": 0.0}, "host_atoms_displaced_over_1_Å_at_the_start": {"N": 1}, "rise_in_the_cell's_pressure_on_insertion_GPa": 2.43, "estimated_change_at_a_relaxed_volume_eV": {"solution_energy": -0.1, "barrier": -0.13}, "at_the_top": {"neighbours": {"N": {"count": 2, "shortest_Å": 2.11, "mean_Å": 2.25}, "Ru": {"count": 6, "shortest_Å": 2.48, "mean_Å": 2.67}, "W": {"count": 3, "shortest_Å": 2.71, "mean_Å": 3.05}}, "charge_e": 1.36, "volume_Å³": 13.1, "moment_μB": 0.0}, "moving_most_across_the_top": "W, 5.0 Å from the guest", "at_the_end": {"neighbours": {"N": {"count": 2, "shortest_Å": 2.15, "mean_Å": 2.24}, "Ru": {"count": 8, "shortest_Å": 2.6, "mean_Å": 2.83}, "W": {"count": 3, "shortest_Å": 2.64, "mean_Å": 3.04}}, "charge_e": 1.41, "volume_Å³": 12.6, "moment_μB": 0.0}, "jump_Å": 2.22, "neighbours_left_behind": 6, "other_atoms_that_moved_over_1_Å": [], "band": [[0.0, 0.0], [0.0, 0.07], [0.7, 1.16], [1.5, 2.28], [1.7, 2.07], [1.9], [2.1, 2.03], [2.1, 1.85], [2.2, 1.7], [2.2, 1.76], [2.2, 1.75]], "band's_warnings": ["neb_end_point"], "other_bands'_tops_eV": ["2.29", "2.33", "2.43 (unfinished)", "2.76 (unfinished)", "2.98 (unfinished)", "2.74 (unfinished)"], "moved_with_spin": false, "rise_in_the_cell's_pressure_from_start_to_top_GPa": 1.24}}, {"cell": 1, "barrier_eV": {"PBEsol": 0.63, "RPBE": 0.93}, "end_over_start_eV": {"PBEsol": 0.18, "RPBE": 0.31}, "log10_of_the_hop's_rate_per_s": {"100 °C": {"r²SCAN": -0.7, "PBEsol": 4.4, "RPBE": 0.4, "spread": 5.1}, "400 °C": {"r²SCAN": 5.6, "PBEsol": 8.4, "RPBE": 6.2, "spread": 2.8}}, "in_r²SCAN": {"start's_distance_from_the_void_Å": 0.7, "at_the_start": {"neighbours": {"N": {"count": 4, "shortest_Å": 2.07, "mean_Å": 2.15}, "Ru": {"count": 4, "shortest_Å": 2.39, "mean_Å": 2.75}, "W": {"count": 5, "shortest_Å": 3.03, "mean_Å": 3.28}}, "charge_e": 1.78, "volume_Å³": 11.9, "moment_μB": 0.0, "atoms_near": "N -0.69 -0.82 -1.77; N 1.31 -1.61 -0.14; N -2.12 0.36 0.32; N 0.67 0.39 2.12; Ru 1.14 1.99 -0.70; Ru -1.35 0.24 2.26; Ru -0.94 1.12 -2.53; Ru 1.03 -0.46 -2.81; W -2.60 -1.00 -1.19; W -2.10 2.22 -0.55; W 2.24 1.42 1.76; N -2.54 -2.20 0.71; N 0.49 -2.37 2.44; N 3.37 0.14 0.75; W 3.16 -1.31 -0.72; W 1.16 -3.24 0.90; N 1.67 3.02 0.91"}, "host_atoms_displaced_over_1_Å_at_the_start": {}, "rise_in_the_cell's_pressure_on_insertion_GPa": 1.63, "estimated_change_at_a_relaxed_volume_eV": {"solution_energy": -0.04, "barrier": 0.04}, "at_the_top": {"neighbours": {"N": {"count": 5, "shortest_Å": 1.98, "mean_Å": 2.25}, "Ru": {"count": 5, "shortest_Å": 2.57, "mean_Å": 2.98}, "W": {"count": 5, "shortest_Å": 2.81, "mean_Å": 3.2}}, "charge_e": 1.84, "volume_Å³": 11.6, "moment_μB": 0.0}, "moving_most_across_the_top": "the guest", "at_the_end": {"neighbours": {"N": {"count": 4, "shortest_Å": 2.01, "mean_Å": 2.09}, "Ru": {"count": 6, "shortest_Å": 2.77, "mean_Å": 3.06}, "W": {"count": 6, "shortest_Å": 2.74, "mean_Å": 3.15}}, "charge_e": 1.74, "volume_Å³": 11.6, "moment_μB": 0.0}, "jump_Å": 2.36, "neighbours_left_behind": 7, "other_atoms_that_moved_over_1_Å": [], "band": [[0.0, 0.0], [0.1, 0.21], [0.4, 0.67], [0.9, 0.91], [1.5, 0.98], [1.9, 0.73], [2.2, 0.47], [2.4, 0.26]], "other_bands'_tops_eV": ["0.98", "1.52", "1.50 (unfinished)", "1.61 (unfinished)"], "moved_with_spin": false, "rise_in_the_cell's_pressure_from_start_to_top_GPa": -0.89}}, {"cell": 2, "solution_energy_eV": {"r²SCAN": -0.8, "PBEsol": -0.32, "RPBE": -0.64}, "barrier_eV": {"r²SCAN": 2.65, "PBEsol": 2.16, "RPBE": 2.48}, "top_over_the_element_eV": {"r²SCAN": 1.85, "PBEsol": 1.84, "RPBE": 1.84}, "end_over_start_eV": {"r²SCAN": 1.74, "PBEsol": 1.17, "RPBE": 1.65}, "log10_of_the_hop's_rate_per_s": {"100 °C": {"r²SCAN": -23.0, "PBEsol": -16.3, "RPBE": -20.5, "spread": 6.7}, "400 °C": {"r²SCAN": -6.7, "PBEsol": -3.0, "RPBE": -5.4, "spread": 3.7}}, "in_r²SCAN": {"start's_distance_from_the_void_Å": 1.1, "at_the_start": {"neighbours": {"N": {"count": 2, "shortest_Å": 2.03, "mean_Å": 2.05}, "Ru": {"count": 7, "shortest_Å": 2.58, "mean_Å": 2.9}, "W": {"count": 4, "shortest_Å": 2.99, "mean_Å": 3.14}}, "charge_e": 1.59, "volume_Å³": 12.6, "moment_μB": 0.0, "atoms_near": "N 1.43 -0.14 -1.44; N -1.87 0.20 -0.88; Ru -1.95 1.44 0.89; Ru 0.36 -2.48 0.93; Ru 0.01 -0.43 2.66; Ru 0.06 2.81 -0.17; Ru 2.58 -1.14 0.00; W 1.37 1.75 -1.99; W 0.99 -2.05 -1.98; W 0.44 2.15 2.28; Ru 2.41 0.60 2.18; W -2.38 -1.40 -1.95; Ru 2.83 1.92 -0.05; N -0.60 -2.30 2.67"}, "host_atoms_displaced_over_1_Å_at_the_start": {"N": 4, "Ru": 1, "W": 1}, "rise_in_the_cell's_pressure_on_insertion_GPa": 4.41, "estimated_change_at_a_relaxed_volume_eV": {"solution_energy": -0.33, "barrier": 0.12}, "at_the_top": {"neighbours": {"N": {"count": 2, "shortest_Å": 2.04, "mean_Å": 2.13}, "Ru": {"count": 7, "shortest_Å": 2.37, "mean_Å": 2.9}, "W": {"count": 3, "shortest_Å": 2.74, "mean_Å": 3.05}}, "charge_e": 1.6, "volume_Å³": 12.1, "moment_μB": 0.0}, "moving_most_across_the_top": "the guest", "at_the_end": {"neighbours": {"N": {"count": 3, "shortest_Å": 2.08, "mean_Å": 2.19}, "Ru": {"count": 7, "shortest_Å": 2.54, "mean_Å": 2.8}, "W": {"count": 5, "shortest_Å": 2.86, "mean_Å": 3.35}}, "charge_e": 1.62, "volume_Å³": 12.0, "moment_μB": 0.0}, "jump_Å": 2.52, "neighbours_left_behind": 7, "other_atoms_that_moved_over_1_Å": ["Ru 2.2", "N 1.2", "W 1.1", "N 1.1"], "band": [[0.0, 0.0], [0.0, 0.07], [0.5, 0.33], [0.6, 0.43], [0.6, 0.66], [0.6, 1.2], [0.7, 1.49], [1.0, 2.11], [2.1, 2.75], [2.6, 2.0], [2.5, 1.83]], "other_bands'_tops_eV": ["2.77", "2.87", "3.86", "3.35 (unfinished)", "4.06 (unfinished)", "4.53 (unfinished)"], "moved_with_spin": false, "rise_in_the_cell's_pressure_from_start_to_top_GPa": -0.93}}, {"cell": 2, "solution_energy_eV": {"r²SCAN": -0.53, "PBEsol": -0.49, "RPBE": -0.39}, "barrier_eV": {"r²SCAN": 2.12, "PBEsol": 2.34, "RPBE": 1.99}, "top_over_the_element_eV": {"r²SCAN": 1.59, "PBEsol": 1.85, "RPBE": 1.6}, "end_over_start_eV": {"r²SCAN": 1.42, "PBEsol": 1.67, "RPBE": 1.32}, "log10_of_the_hop's_rate_per_s": {"100 °C": {"r²SCAN": -15.7, "PBEsol": -18.7, "RPBE": -14.0, "spread": 4.7}, "400 °C": {"r²SCAN": -2.7, "PBEsol": -4.4, "RPBE": -1.8, "spread": 2.6}}, "in_r²SCAN": {"start's_distance_from_the_void_Å": 1.0, "at_the_start": {"neighbours": {"N": {"count": 3, "shortest_Å": 2.15, "mean_Å": 2.17}, "Ru": {"count": 8, "shortest_Å": 2.59, "mean_Å": 2.86}, "W": {"count": 4, "shortest_Å": 2.87, "mean_Å": 3.23}}, "charge_e": 1.61, "volume_Å³": 11.5, "moment_μB": 0.0, "atoms_near": "N -1.36 0.28 1.63; N -1.51 -0.19 -1.53; N 0.19 -1.90 1.13; Ru 1.97 -0.88 1.44; Ru 0.29 -2.43 -0.99; Ru -2.67 -0.44 0.22; Ru 1.72 1.77 -1.37; Ru 1.68 1.96 1.16; W -1.10 1.85 -1.90; Ru -1.91 1.97 0.83; Ru 2.49 -1.02 -1.15; N 0.74 0.78 -2.77; W -0.05 -0.47 3.05; W -0.35 -0.82 -3.23; Ru -0.03 3.44 -0.18; W -1.51 -2.71 1.83"}, "host_atoms_displaced_over_1_Å_at_the_start": {"N": 2, "W": 2}, "rise_in_the_cell's_pressure_on_insertion_GPa": 2.43, "estimated_change_at_a_relaxed_volume_eV": {"solution_energy": -0.11, "barrier": -0.19}, "at_the_top": {"neighbours": {"N": {"count": 2, "shortest_Å": 2.03, "mean_Å": 2.04}, "Ru": {"count": 7, "shortest_Å": 2.35, "mean_Å": 3.0}, "W": {"count": 6, "shortest_Å": 3.05, "mean_Å": 3.31}}, "charge_e": 1.61, "volume_Å³": 12.9, "moment_μB": 0.0}, "moving_most_across_the_top": "the guest", "at_the_end": {"neighbours": {"N": {"count": 2, "shortest_Å": 2.03, "mean_Å": 2.06}, "Ru": {"count": 6, "shortest_Å": 2.41, "mean_Å": 2.74}, "W": {"count": 4, "shortest_Å": 2.95, "mean_Å": 3.11}}, "charge_e": 1.55, "volume_Å³": 12.1, "moment_μB": 0.0}, "jump_Å": 1.92, "neighbours_left_behind": 8, "other_atoms_that_moved_over_1_Å": ["Ru 1.6", "Ru 1.2"], "band": [[0.0, 0.0], [0.0, 0.14], [0.2, 0.63], [0.5, 1.3], [0.6, 1.77], [1.2, 2.03], [1.7, 1.72], [1.9, 1.58], [2.0, 1.53], [1.9, 1.47]], "other_bands'_tops_eV": ["2.06", "2.06", "3.17 (unfinished)", "3.70 (unfinished)"], "moved_with_spin": false, "rise_in_the_cell's_pressure_from_start_to_top_GPa": 1.69}}, {"cell": 3, "doubts": ["Some of these results are doubtful; see the notes after them."], "solution_energy_eV": {"r²SCAN": -0.93, "PBEsol": -1.11, "RPBE": -0.44}, "barrier_eV": {"r²SCAN": 0.87, "PBEsol": 0.93, "RPBE": 0.65}, "top_over_the_element_eV": {"r²SCAN": -0.05, "PBEsol": -0.18, "RPBE": 0.2}, "end_over_start_eV": {"r²SCAN": 0.78, "PBEsol": 0.89}, "log10_of_the_hop's_rate_per_s": {"100 °C": {"r²SCAN": 1.1, "PBEsol": 0.3, "RPBE": 4.1, "spread": 3.8}, "400 °C": {"r²SCAN": 6.6, "PBEsol": 6.2, "RPBE": 8.3, "spread": 2.1}}, "host_settled_by_eV": {"r²SCAN": 0.34}, "in_r²SCAN": {"start's_distance_from_the_void_Å": 0.5, "at_the_start": {"neighbours": {"N": {"count": 4, "shortest_Å": 2.15, "mean_Å": 2.3}, "Ru": {"count": 5, "shortest_Å": 2.57, "mean_Å": 2.86}, "W": {"count": 4, "shortest_Å": 2.85, "mean_Å": 2.96}}, "charge_e": 1.59, "volume_Å³": 12.4, "moment_μB": 0.0, "atoms_near": "N 1.99 -0.52 -0.62; N -1.54 1.50 0.57; N 0.93 2.00 -0.51; Ru -2.32 0.22 -1.08; N -0.65 0.17 -2.49; Ru 0.21 -1.95 1.79; Ru 1.44 0.71 -2.22; W -1.78 0.30 2.20; W 1.34 -2.58 -0.43; W 2.70 1.10 0.45; Ru 0.82 0.58 2.82; W -0.87 2.89 -0.80; N -2.62 -1.85 -0.59; N -1.83 -1.66 2.24; Ru -1.09 -3.12 -0.66; N 1.20 -2.15 -2.36; N 1.90 2.06 1.99"}, "host_atoms_displaced_over_1_Å_at_the_start": {"N": 1}, "rise_in_the_cell's_pressure_on_insertion_GPa": 0.57, "estimated_change_at_a_relaxed_volume_eV": {"solution_energy": -0.02, "barrier": -0.1}, "at_the_top": {"neighbours": {"N": {"count": 4, "shortest_Å": 2.05, "mean_Å": 2.27}, "Ru": {"count": 6, "shortest_Å": 2.56, "mean_Å": 2.91}, "W": {"count": 4, "shortest_Å": 2.61, "mean_Å": 3.18}}, "charge_e": 1.57, "volume_Å³": 12.9, "moment_μB": 0.0, "atoms_near": "N -1.72 -0.91 0.65; N -0.20 1.59 -1.41; N 1.71 -0.87 -1.18; Ru -1.94 1.67 0.03; Ru -0.33 -2.45 0.77; W 2.05 -1.43 0.77; N 2.52 0.66 0.48; W 0.79 0.17 -2.74; Ru 1.90 1.98 -1.05; Ru -2.76 -0.80 -1.00; Ru 0.84 -0.75 2.88; Ru 0.83 -2.53 -1.77; N -1.02 2.91 1.65; N -1.06 -0.30 3.36; W -1.96 1.44 -2.58"}, "moving_most_across_the_top": "the guest", "at_the_end": {"neighbours": {"N": {"count": 3, "shortest_Å": 2.1, "mean_Å": 2.14}, "Ru": {"count": 6, "shortest_Å": 2.54, "mean_Å": 2.91}, "W": {"count": 3, "shortest_Å": 2.72, "mean_Å": 2.9}}, "charge_e": 1.52, "volume_Å³": 13.1, "moment_μB": 0.0}, "jump_Å": 2.25, "neighbours_left_behind": 7, "other_atoms_that_moved_over_1_Å": [], "band": [[0.0, 0.0], [0.0, 0.03], [0.4, 0.2], [0.9, 0.44], [1.4, 0.62], [1.8, 0.91], [2.2, 0.79]], "other_bands'_tops_eV": ["0.91", "0.91", "1.02", "1.09 (unfinished)", "2.41 (unfinished)"], "moved_with_spin": false, "rise_in_the_cell's_pressure_from_start_to_top_GPa": 1.56}, "notes_on_the_results": {"doubts": ["The host settled by 0.3 eV around this guest, so its cell is no longer quite the one that other guests met."]}}, {"cell": 3, "took_the_site_of_a_host_atom": "Ru", "solution_energy_eV": {"r²SCAN": -1.22, "PBEsol": -1.27, "RPBE": -0.98}, "barrier_eV": {"r²SCAN": 1.54, "PBEsol": 1.57, "RPBE": 1.6}, "top_over_the_element_eV": {"r²SCAN": 0.32, "RPBE": 0.63}, "end_over_start_eV": {"r²SCAN": 0.57, "PBEsol": 0.56, "RPBE": 0.64}, "log10_of_the_hop's_rate_per_s": {"100 °C": {"r²SCAN": -7.9, "PBEsol": -8.3, "RPBE": -8.8, "spread": 0.9}, "400 °C": {"r²SCAN": 1.6, "PBEsol": 1.4, "RPBE": 1.1, "spread": 0.5}}, "host_settled_in_another_run_by_eV": {"r²SCAN": 0.37}, "in_r²SCAN": {"start's_distance_from_the_void_Å": 2.1, "at_the_start": {"neighbours": {"N": {"count": 1, "shortest_Å": 2.0, "mean_Å": 2.0}, "Ru": {"count": 7, "shortest_Å": 2.56, "mean_Å": 2.75}, "W": {"count": 4, "shortest_Å": 2.94, "mean_Å": 3.34}}, "charge_e": 1.43, "volume_Å³": 13.1, "moment_μB": 0.0}, "host_atoms_displaced_over_1_Å_at_the_start": {"N": 3, "Ru": 2, "W": 1}, "rise_in_the_cell's_pressure_on_insertion_GPa": 2.33, "estimated_change_at_a_relaxed_volume_eV": {"solution_energy": -0.17, "barrier": 0.06}, "at_the_top": {"neighbours": {"N": {"count": 2, "shortest_Å": 2.13, "mean_Å": 2.16}, "Ru": {"count": 8, "shortest_Å": 2.34, "mean_Å": 2.95}, "W": {"count": 3, "shortest_Å": 2.73, "mean_Å": 2.93}}, "charge_e": 1.47, "volume_Å³": 12.4, "moment_μB": 0.0}, "moving_most_across_the_top": "Ru, 2.3 Å from the guest", "at_the_end": {"neighbours": {"N": {"count": 4, "shortest_Å": 2.09, "mean_Å": 2.28}, "Ru": {"count": 6, "shortest_Å": 2.5, "mean_Å": 2.83}, "W": {"count": 4, "shortest_Å": 2.69, "mean_Å": 3.03}}, "charge_e": 1.55, "volume_Å³": 11.7, "moment_μB": 0.0}, "jump_Å": 2.51, "neighbours_left_behind": 6, "other_atoms_that_moved_over_1_Å": ["Ru 2.5"], "band": [[0.0, 0.0], [0.1, 0.13], [0.3, 0.09], [0.7, 0.46], [1.4, 0.5], [1.3, 0.52], [1.5, 0.83], [2.0, 1.46], [2.5, 0.96], [2.5, 0.49], [2.5, 0.46]], "other_bands'_tops_eV": ["2.86 (unfinished)", "3.15 (unfinished)", "3.19 (unfinished)", "3.76 (unfinished)", "5.05 (unfinished)"], "moved_with_spin": false, "rise_in_the_cell's_pressure_from_start_to_top_GPa": -0.64}}], "run_times": ["a search for paths on the learned potential PET-MAD-S 1.6 (109 atoms): 3,981 s on 16 vCPUs (Intel Xeon).", "r²SCAN relaxations and elastic bands in our DFT code, for a guest in a void, 30 runs (109 atoms): 32 to 157 s each on one H100.", "searches for saddles and their ends with a learned potential, and not DFT, 14 runs (109 atoms): 46 to 132 s each on one shared H100.", "a search for paths on the learned potential PET-MAD-S 1.6, 7 runs (109 atoms): 1,396 to 4,579 s each on 4 vCPUs (AMD EPYC, AMD EPYC 9755, Intel Xeon).", "searches for lower electronic states, and single points in r²SCAN, PBEsol and RPBE, in our DFT code, 8 runs (108 to 109 atoms): 36 to 128 s each on one H100.", "r²SCAN relaxation of an element's crystal in our DFT code (1 atoms): 9 s on 8 vCPUs (AMD EPYC).", "PBEsol relaxation of an element's crystal in our DFT code (1 atoms): 7 s on 8 vCPUs (AMD EPYC).", "RPBE relaxation of an element's crystal in our DFT code (1 atoms): 6 s on 8 vCPUs (AMD EPYC).", "searches for lower electronic states, and single points in r²SCAN, PBEsol and RPBE, in our DFT code, 2 runs (108 atoms): 39 to 40 s each on one H200."]}